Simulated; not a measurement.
{"formula": "Ba2OsH6", "space_group": "Fm-3m", "property": "refractive index and optical absorption", "method": {"name": "r²SCAN by independent particles, moved to HSE06's gap, without excitons, local fields, phonons or spin–orbit coupling", "program": "dft", "known_error": "In our tests on 54 crystals with direct gaps over 1.2 eV, it missed the refractive index measured below the gap by 3% on average, while Abbe numbers were about a quarter too high, and absorption near the edge was often only half the measured."}, "notes": ["If p, d or f levels of Os form a band edge, spin–orbit coupling mixes them, which can brighten a weak or forbidden transition, though not one that parity forbids.", "If this gap lies between the filled and the empty d levels of Os, excitations within that shell can absorb light far below it.", "The onsets share the error of HSE06's gap. In our tests on 13 compounds of Ru, Rh or Os without moments, to which it gave under 2.3 eV, HSE06's gap was always wider than the measured one, by 0.35 eV on average.", "The remaining notes are on the crystal's structure and ground state.", "The gap in r²SCAN is typically 20 to 30% too narrow, by our tests.", "With spin–orbit coupling a gap in r²SCAN is usually too narrow, so it needn't be nearer the real one than the gap without."], "caution": "Some of these results are doubtful; see the notes after them.", "structure": {"cell": {"a": 8.056}, "sites": [["Ba", "8c", 0.25, 0.25, 0.25], ["Os", "4a", 0, 0, 0], ["H", "24e", 0.215, 0, 0]], "relaxed_in": "r²SCAN", "starting_structure": "a calculated one from the Materials Project"}, "values": {"refractive_index_at_long_wavelengths": 2.07, "electronic_permittivity": 4.27, "refractive_index_at_589_nm": 2.13, "abbe_number": 21, "onset_of_direct_absorption_at_1_per_μm_eV": 3.46, "onset_above_band_gap_eV": 0.36, "onset_of_direct_absorption_at_10_per_μm_eV": 4.14, "direct_absorption_at_589_nm_per_μm": 0, "efficiency_of_an_ideal_solar_cell_0.5_μm_thick_by_direct_absorption_percent": 1.3}, "ground_state": {"method": "r²SCAN", "program": "dft", "energy_above_hull_meV_per_atom": 0, "magnetic_order": "none"}, "notes_on_the_results": {"notes": ["Every transition is moved up by 0.84 eV, which makes the least direct gap 3.38 eV, as in HSE06. The band gap in HSE06 is 3.10 eV, and without phonons nothing is absorbed between the two.", "The transition across r²SCAN's least direct gap, at W, is forbidden or nearly so: its Kane energy 2|p|²/m is under 0.01 eV. The first transition at that point whose mean Kane energy is 1 eV or more lies 1.32 eV higher.", "Up to 10 eV, the mean ε₂, smoothed, has peaks of 1.1 at 4.1 eV, 5.9 at 6.1 eV, 5.2 at 7.0 eV and 8.2 at 8.4 eV.", "Sunlight (AM1.5G) offers 1.3 mA/cm² above the band gap of 3.10 eV, of which a film 500 nm thick on a mirror, with no reflection at its front, absorbs 0.5 by direct transitions. With only the radiative loss of a perfect absorber with that gap, a film's efficiency would be 1.3%.", "Spin–orbit coupling, which is left out, narrows the least direct gap by 0.26 eV, and may move the onsets by as much."]}, "run_times": {"this_property": ["HSE06 single point (9 atoms, 4×4×4 k-mesh): 7 s on 16 vCPUs (AMD EPYC).", "r²SCAN single point with independent-particle optics, 2 runs (9 atoms, 5×5×5 k-mesh): 5 s (1 k-point for the optics, 30 empty bands) and 30 s (44 empty bands) on 4 vCPUs (AMD EPYC).", "Together these used 4.2 vCPU-minutes."]}}